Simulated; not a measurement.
{"series": "Ions by the loss of Me from SnMeₙ, in the gas", "what_changes": "the number of Me ligands, n", "about": "These values are gathered from the members' own records, and the series may have further members that aren't given here. A pair of members is compared in the methods that have both. The methods disagree on it if two put it in opposite orders, each by more than any stated margin, and it's otherwise too close to tell if one is within that margin. Signs are counted likewise. A percentage is null where the mean size is within the margin. Agreement between methods doesn't show that they're right.", "quantities": [{"quantity": "the threshold at 0 K of dissociative attachment, with the electron on what is lost, in eV", "methods_and_checks": ["A threshold is the least energy that an electron has to bring for the parts at rest, with no barrier or resonance calculated, and a negative one means that the step gives out energy. Single points in PySCF, in a triple-zeta basis with diffuse functions (quadruple zeta for CCSD(T)), on ωB97X-D3(BJ) structures, with a shared spin–orbit shift and, unless the value is vertical, zero-point energy. A member may never have been made. Each ion has the lowest form that any start reached. Other isomers weren't searched for, and may lie lower. Thresholds of attachment aren't checked against measurements."], "members": [{"member": "e⁻ + SnMe → Sn + CH3⁻", "note": "One determinant may give only part of the spin–orbit lowering of the free Sn, so thresholds that produce it may be too high.", "ωB97M-V": 2.21, "PBE0-D3(BJ)": 2.3, "r²SCAN-D4": 2.24, "B2GP-PLYP-D3(BJ)": 2.26, "CCSD(T)": 2.16}, {"member": "e⁻ + SnMe2 → SnMe + CH3⁻", "ωB97M-V": 2.31, "PBE0-D3(BJ)": 2.37, "r²SCAN-D4": 2.29, "B2GP-PLYP-D3(BJ)": 2.36, "CCSD(T)": 2.31}, {"member": "e⁻ + SnMe3 → SnMe2 + CH3⁻", "ωB97M-V": 1.61, "PBE0-D3(BJ)": 1.76, "r²SCAN-D4": 1.74, "B2GP-PLYP-D3(BJ)": 1.62, "CCSD(T)": 1.58}, {"member": "e⁻ + SnMe4 → SnMe3 + CH3⁻", "ωB97M-V": 2.95, "PBE0-D3(BJ)": 2.97, "r²SCAN-D4": 2.83, "B2GP-PLYP-D3(BJ)": 2.98, "CCSD(T)": 2.96}], "agreement": {"margin": 0.05, "all methods": {"on_each_member's_sign": {"agree": 4, "disagree": 0}, "on_each_pair's_order": {"agree": 5, "disagree": 0, "too_close_to_tell": 1}}, "PBE0-D3(BJ) against ωB97M-V": {"on_each_member's_sign": {"agree": 4, "disagree": 0}, "on_each_pair's_order": {"agree": 6, "disagree": 0}, "mean_difference": 0.08, "mean_absolute_difference_as_percent_of_the_mean_size": 3.5, "mean_absolute_difference_in_changes_between_members_as_percent_of_their_mean_size": 10.2}, "r²SCAN-D4 against ωB97M-V": {"on_each_member's_sign": {"agree": 4, "disagree": 0}, "on_each_pair's_order": {"agree": 5, "disagree": 0, "too_close_to_tell": 1}, "mean_difference": 0.005, "mean_absolute_difference_as_percent_of_the_mean_size": 3.3, "mean_absolute_difference_in_changes_between_members_as_percent_of_their_mean_size": 19.4}, "B2GP-PLYP-D3(BJ) against ωB97M-V": {"on_each_member's_sign": {"agree": 4, "disagree": 0}, "on_each_pair's_order": {"agree": 6, "disagree": 0}, "mean_difference": 0.035, "mean_absolute_difference_as_percent_of_the_mean_size": 1.5, "mean_absolute_difference_in_changes_between_members_as_percent_of_their_mean_size": 3.4}, "CCSD(T) against ωB97M-V": {"on_each_member's_sign": {"agree": 4, "disagree": 0}, "on_each_pair's_order": {"agree": 6, "disagree": 0}, "mean_difference": -0.0175, "mean_absolute_difference_as_percent_of_the_mean_size": 1.0, "mean_absolute_difference_in_changes_between_members_as_percent_of_their_mean_size": 5.1}}}, {"quantity": "the threshold at 0 K of dissociative ionisation, in eV", "methods_and_checks": ["A threshold is the least energy that an electron has to bring for the parts at rest, with no barrier or resonance calculated, and a negative one means that the step gives out energy. Single points in PySCF, in a triple-zeta basis with diffuse functions (quadruple zeta for CCSD(T)), on ωB97X-D3(BJ) structures, with a shared spin–orbit shift and, unless the value is vertical, zero-point energy. A member may never have been made. Each ion has the lowest form that any start reached. Other isomers weren't searched for, and may lie lower. The check that follows covers only the members that are marked as within it. On 16 measured thresholds of dissociative ionisation (of halomethanes, three hydrides and three carbonyls), ωB97M-V is off by a mean of 0.25 eV (2.1%), which passes the limit of 3% that was set beforehand, as do its trends."], "members": [{"member": "e⁻ + SnMe → Sn⁺ + CH3 + 2 e⁻", "ωB97M-V": 9.3, "PBE0-D3(BJ)": 9.38, "r²SCAN-D4": 9.36, "B2GP-PLYP-D3(BJ)": 9.27, "CCSD(T)": 9.35}, {"member": "e⁻ + SnMe2 → SnMe⁺ + CH3 + 2 e⁻", "ωB97M-V": 9.09, "PBE0-D3(BJ)": 9.08, "r²SCAN-D4": 9.03, "B2GP-PLYP-D3(BJ)": 9.04, "CCSD(T)": 9.14}, {"member": "e⁻ + SnMe3 → SnMe2⁺ + CH3 + 2 e⁻", "ωB97M-V": 9.32, "PBE0-D3(BJ)": 9.26, "r²SCAN-D4": 9.16, "B2GP-PLYP-D3(BJ)": 9.24, "CCSD(T)": 9.4}, {"member": "e⁻ + SnMe4 → SnMe3⁺ + CH3 + 2 e⁻", "ωB97M-V": 9.3, "PBE0-D3(BJ)": 9.19, "r²SCAN-D4": 9.1, "B2GP-PLYP-D3(BJ)": 9.22, "CCSD(T)": 9.38}], "agreement": {"margin": 0.05, "all methods": {"on_each_member's_sign": {"agree": 4, "disagree": 0}, "on_each_pair's_order": {"agree": 3, "disagree": 0, "too_close_to_tell": 3}}, "PBE0-D3(BJ) against ωB97M-V": {"on_each_member's_sign": {"agree": 4, "disagree": 0}, "on_each_pair's_order": {"agree": 3, "disagree": 0, "too_close_to_tell": 3}, "mean_difference": -0.025, "mean_absolute_difference_as_percent_of_the_mean_size": 0.7, "mean_absolute_difference_in_changes_between_members_as_percent_of_their_mean_size": 89.9}, "r²SCAN-D4 against ωB97M-V": {"on_each_member's_sign": {"agree": 4, "disagree": 0}, "on_each_pair's_order": {"agree": 3, "disagree": 0, "too_close_to_tell": 3}, "mean_difference": -0.09, "mean_absolute_difference_as_percent_of_the_mean_size": 1.3, "mean_absolute_difference_in_changes_between_members_as_percent_of_their_mean_size": 127.5}, "B2GP-PLYP-D3(BJ) against ωB97M-V": {"on_each_member's_sign": {"agree": 4, "disagree": 0}, "on_each_pair's_order": {"agree": 3, "disagree": 0, "too_close_to_tell": 3}, "mean_difference": -0.06, "mean_absolute_difference_as_percent_of_the_mean_size": 0.6, "mean_absolute_difference_in_changes_between_members_as_percent_of_their_mean_size": 26.1}, "CCSD(T) against ωB97M-V": {"on_each_member's_sign": {"agree": 4, "disagree": 0}, "on_each_pair's_order": {"agree": 3, "disagree": 0, "too_close_to_tell": 3}, "mean_difference": 0.065, "mean_absolute_difference_as_percent_of_the_mean_size": 0.7, "mean_absolute_difference_in_changes_between_members_as_percent_of_their_mean_size": 17.4}}}, {"quantity": "the threshold at 0 K of dissociative attachment, with the electron on what remains, in eV", "methods_and_checks": ["A threshold is the least energy that an electron has to bring for the parts at rest, with no barrier or resonance calculated, and a negative one means that the step gives out energy. Single points in PySCF, in a triple-zeta basis with diffuse functions (quadruple zeta for CCSD(T)), on ωB97X-D3(BJ) structures, with a shared spin–orbit shift and, unless the value is vertical, zero-point energy. A member may never have been made. Each ion has the lowest form that any start reached. Other isomers weren't searched for, and may lie lower. Thresholds of attachment aren't checked against measurements."], "members": [{"member": "e⁻ + SnMe → Sn⁻ + CH3", "ωB97M-V": 1.15, "PBE0-D3(BJ)": 0.98, "r²SCAN-D4": 0.75, "B2GP-PLYP-D3(BJ)": 1.09, "CCSD(T)": 0.98}, {"member": "e⁻ + SnMe2 → SnMe⁻ + CH3", "ωB97M-V": 1.54, "PBE0-D3(BJ)": 1.36, "r²SCAN-D4": 1.12, "B2GP-PLYP-D3(BJ)": 1.47, "CCSD(T)": 1.44}, {"member": "e⁻ + SnMe3 → SnMe2⁻ + CH3", "ωB97M-V": 0.95, "PBE0-D3(BJ)": 0.91, "r²SCAN-D4": 0.72, "B2GP-PLYP-D3(BJ)": 0.87, "CCSD(T)": 0.87}, {"member": "e⁻ + SnMe4 → SnMe3⁻ + CH3", "ωB97M-V": 1.44, "PBE0-D3(BJ)": 1.42, "r²SCAN-D4": 1.19, "B2GP-PLYP-D3(BJ)": 1.37, "CCSD(T)": 1.39}], "agreement": {"margin": 0.05, "all methods": {"on_each_member's_sign": {"agree": 4, "disagree": 0}, "on_each_pair's_order": {"agree": 4, "disagree": 1, "too_close_to_tell": 1}}, "PBE0-D3(BJ) against ωB97M-V": {"on_each_member's_sign": {"agree": 4, "disagree": 0}, "on_each_pair's_order": {"agree": 5, "disagree": 1}, "mean_difference": -0.102, "mean_absolute_difference_as_percent_of_the_mean_size": 8.1, "mean_absolute_difference_in_changes_between_members_as_percent_of_their_mean_size": 29.6}, "r²SCAN-D4 against ωB97M-V": {"on_each_member's_sign": {"agree": 4, "disagree": 0}, "on_each_pair's_order": {"agree": 4, "disagree": 1, "too_close_to_tell": 1}, "mean_difference": -0.325, "mean_absolute_difference_as_percent_of_the_mean_size": 25.6, "mean_absolute_difference_in_changes_between_members_as_percent_of_their_mean_size": 35.0}, "B2GP-PLYP-D3(BJ) against ωB97M-V": {"on_each_member's_sign": {"agree": 4, "disagree": 0}, "on_each_pair's_order": {"agree": 6, "disagree": 0}, "mean_difference": -0.07, "mean_absolute_difference_as_percent_of_the_mean_size": 5.5, "mean_absolute_difference_in_changes_between_members_as_percent_of_their_mean_size": 2.9}, "CCSD(T) against ωB97M-V": {"on_each_member's_sign": {"agree": 4, "disagree": 0}, "on_each_pair's_order": {"agree": 5, "disagree": 0, "too_close_to_tell": 1}, "mean_difference": -0.1, "mean_absolute_difference_as_percent_of_the_mean_size": 7.9, "mean_absolute_difference_in_changes_between_members_as_percent_of_their_mean_size": 18.4}}}]}